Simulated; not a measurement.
{"series": "OH, at the dangling bond that H168 leaves in a stack of Si₃N₄ on the polar faces of Al₀.₂₅Ga₀.₇₅N, and in stacks of the same bonding, by the channel's share of Al", "what_changes": "the channel's share of Al", "about": "These values are gathered from the members' own records, and the series may have further members that aren't given here. A pair of members is compared in the methods that have both. The methods disagree on it if two put it in opposite orders, each by more than any stated margin, and it's otherwise too close to tell if one is within that margin. Signs are counted likewise. A percentage is null where the mean size is within the margin. Agreement between methods doesn't show that they're right.", "quantities": [{"quantity": "the binding energy against the free atoms or radicals, in eV, with the Fermi level at mid-gap in the material that each member names", "methods_and_checks": [{"for": ["0%: a dangling bond on Si, backed by three N, with GaN"], "about": "Plane-wave PAW DFT, with waves that fade out about a cutoff of 510 eV and end at 561, the one k-point (¼, ¼, ¼) and 0.01 eV of Gaussian smearing. The meta-GGA r²SCAN and the screened hybrid HSE06 each relaxed all the atoms, at a fixed lattice. The learned potential PET-MAD proposed the forms. Each defect is in its lowest held charge, and a group such as OH is whole unless a note says otherwise. A layer's band edges are calculated apart, in the same functional on a k-mesh, and lined up by the potential at its inner atoms. They are the bulk material's, and lack a thin layer's confinement, though a monolayer's are those of the lone sheet. A crystal's have r²SCAN's shift from spin–orbit coupling, which nothing else has, and a glass's lie in the tails of its bands. Against 10 measured activation energies of H₂'s reaction with dangling bonds and of the H's loss, with zero-point terms, HSE06 was 0.35 eV off on average (16% of their size). That missed our marks, but beat predicting no change between like cases. The others' mean misses were: HISS 0.36 eV (17%), r²SCAN 0.39 eV (18%). At the Si and Ge of a channel, its barriers counted from H₂ in the gas were on average 0.33 eV too low (21%), and its energies to free an H atom 0.48 eV too high (18%). Some of the measured barriers count from H₂ dissolved in the oxide, which could move that first error by 0.1 eV (6%) either way. Those are all in Si, SiGe, SiC or SiO₂, and no other material's, passivant's or step's energy was checked. r²SCAN's anharmonic X–H stretches were on average 2.6% from 12 measured ones, some of them on free surfaces. That failed our check, as it did no better between like cases than predicting no change. Against 10 measured levels of dangling bonds at Si and SiC under SiO₂, HSE06 was 0.58 eV off on average (28% of the gap). That failed our check, as it did no better between like cases than predicting no change. On Si its +1/0 levels were on average 0.31 eV too low (28%), and its 0/−1 levels 0.13 eV too high (12%). On SiC those of a C adatom over a second-layer C, which may not be the measured centre, were 2.01 eV too high (62%). On the hollow site, which was tried afterwards, its +1/0 level was 0.43 eV too low (13%), and its 0/−1 level 0.92 eV too high (28%). Against 46 measured levels of main-group defects in bulk crystals, placed in the middle of such stacks' channels, HSE06 gave a value for 43, and was 0.13 eV off on average (7% of the gap). That missed our marks, but beat predicting no change between like cases. Against 24 measured levels of transition metals placed likewise, HSE06 was 0.18 eV off on average (13% of the gap). That passed our check. Against 9 measured levels in insulators, which are less surely assigned, HSE06 gave a value for 7, and was 0.54 eV off on average (8% of the insulator's calculated gap), mostly too low. That missed our marks, but beat predicting no change between like cases. Against 36 measured valence offsets at insulators, HSE06 was 0.73 eV off on average (36% of their size), mostly too low. That missed our marks, but beat predicting no change between like cases. HSE06's isotropic hyperfine couplings were a median of 22% from 9 measured ones. That missed our marks, but beat predicting no change between like cases. For Si₃N₄ on the polar faces of GaN, the HSE06 barrier for holes from amorphous Si₃N₄ into GaN, at its (0001) face, is 0.10 eV (23%) over the median of 4 laboratories' measurements, which span 1.6 eV. For Si₃N₄ on the polar faces of GaN, the HSE06 barrier for holes from GaN into amorphous Si₃N₄, at its (000-1) face, is 0.51 eV (11% of the latter layer's calculated gap) under the median of 2 laboratories' measurements. At the nitride's K centre (a dangling bond on Si with three N behind it), HSE06 had the neutral's spin on that Si, as measured, at 6 of 6 sites, and the measured negative U at 2 of 6 sites (with no value at 1). The mean of its two levels was 1.22 eV too low (27% of the gap). This is no independent check. "}, {"for": ["25%: a dangling bond on Si, backed by three N, with Al₀.₂₅Ga₀.₇₅N"], "about": "Plane-wave PAW DFT, with waves that fade out about a cutoff of 510 eV and end at 561, the one k-point (¼, ¼, ¼) and 0.01 eV of Gaussian smearing. The meta-GGA r²SCAN and the screened hybrid HSE06 each relaxed all the atoms, at a fixed lattice. The learned potential PET-MAD proposed the forms. Each defect is in its lowest held charge, and a group such as OH is whole unless a note says otherwise. A layer's band edges are calculated apart, in the same functional on a k-mesh, and lined up by the potential at its inner atoms. They are the bulk material's, and lack a thin layer's confinement, though a monolayer's are those of the lone sheet. A crystal's have r²SCAN's shift from spin–orbit coupling, which nothing else has, and a glass's lie in the tails of its bands. Against 10 measured activation energies of H₂'s reaction with dangling bonds and of the H's loss, with zero-point terms, HSE06 was 0.35 eV off on average (16% of their size). That missed our marks, but beat predicting no change between like cases. The others' mean misses were: HISS 0.36 eV (17%), r²SCAN 0.39 eV (18%). At the Si and Ge of a channel, its barriers counted from H₂ in the gas were on average 0.33 eV too low (21%), and its energies to free an H atom 0.48 eV too high (18%). Some of the measured barriers count from H₂ dissolved in the oxide, which could move that first error by 0.1 eV (6%) either way. Those are all in Si, SiGe, SiC or SiO₂, and no other material's, passivant's or step's energy was checked. r²SCAN's anharmonic X–H stretches were on average 2.6% from 12 measured ones, some of them on free surfaces. That failed our check, as it did no better between like cases than predicting no change. Against 10 measured levels of dangling bonds at Si and SiC under SiO₂, HSE06 was 0.58 eV off on average (28% of the gap). That failed our check, as it did no better between like cases than predicting no change. On Si its +1/0 levels were on average 0.31 eV too low (28%), and its 0/−1 levels 0.13 eV too high (12%). On SiC those of a C adatom over a second-layer C, which may not be the measured centre, were 2.01 eV too high (62%). On the hollow site, which was tried afterwards, its +1/0 level was 0.43 eV too low (13%), and its 0/−1 level 0.92 eV too high (28%). Against 46 measured levels of main-group defects in bulk crystals, placed in the middle of such stacks' channels, HSE06 gave a value for 43, and was 0.13 eV off on average (7% of the gap). That missed our marks, but beat predicting no change between like cases. Against 24 measured levels of transition metals placed likewise, HSE06 was 0.18 eV off on average (13% of the gap). That passed our check. Against 9 measured levels in insulators, which are less surely assigned, HSE06 gave a value for 7, and was 0.54 eV off on average (8% of the insulator's calculated gap), mostly too low. That missed our marks, but beat predicting no change between like cases. Against 36 measured valence offsets at insulators, HSE06 was 0.73 eV off on average (36% of their size), mostly too low. That missed our marks, but beat predicting no change between like cases. HSE06's isotropic hyperfine couplings were a median of 22% from 9 measured ones. That missed our marks, but beat predicting no change between like cases. For Si₃N₄ on the polar faces of Al₀.₂₅Ga₀.₇₅N, the HSE06 barrier for holes from Al₀.₂₅Ga₀.₇₅N into amorphous Si₃N₄, at its (0001) face, is 0.83 eV (19% of the latter layer's calculated gap) under one laboratory's measurement. For Si₃N₄ on the polar faces of Al₀.₂₅Ga₀.₇₅N, the HSE06 barrier for electrons from Al₀.₂₅Ga₀.₇₅N into amorphous Si₃N₄, at its (0001) face, is 0.70 eV (94%) over one laboratory's measurement. At the nitride's K centre (a dangling bond on Si with three N behind it), HSE06 had the neutral's spin on that Si, as measured, at 6 of 6 sites, and the measured negative U at 2 of 6 sites (with no value at 1). The mean of its two levels was 1.22 eV too low (27% of the gap). This is no independent check. "}], "members": [{"member": "0%: a dangling bond on Si, backed by three N, with GaN", "note": "At mid-gap HSE06 has the charge +1 when bare, and 0 with the passivant. The stack was built round an H atom at this site, so a larger passivant may have less room than one that was there as the insulator grew.", "HSE06": 4.09, "HISS": 4.39, "r²SCAN": 4.47}, {"member": "25%: a dangling bond on Si, backed by three N, with Al₀.₂₅Ga₀.₇₅N", "note": "At mid-gap HSE06 has the charge +1 when bare, and 0 with the passivant. The stack was built round an H atom at this site, so a larger passivant may have less room than one that was there as the insulator grew.", "HSE06": 4.17, "HISS": 4.44, "r²SCAN": 4.56}], "agreement": {"margin": 0.05, "all methods": {"on_each_member's_sign": {"agree": 2, "disagree": 0}, "on_each_pair's_order": {"agree": 0, "disagree": 0, "too_close_to_tell": 1}}, "HISS against HSE06": {"on_each_member's_sign": {"agree": 2, "disagree": 0}, "on_each_pair's_order": {"agree": 0, "disagree": 0, "too_close_to_tell": 1}, "mean_difference": 0.285, "mean_absolute_difference_as_percent_of_the_mean_size": 6.9, "mean_absolute_difference_in_changes_between_members_as_percent_of_their_mean_size": 37.5}, "r²SCAN against HSE06": {"on_each_member's_sign": {"agree": 2, "disagree": 0}, "on_each_pair's_order": {"agree": 1, "disagree": 0}, "mean_difference": 0.385, "mean_absolute_difference_as_percent_of_the_mean_size": 9.3, "mean_absolute_difference_in_changes_between_members_as_percent_of_their_mean_size": 12.5}}}, {"quantity": "the energy that passivation takes up, in eV, with atoms exchanged with their elements and the Fermi level at mid-gap in the material that each member names", "methods_and_checks": [{"for": ["0%: a dangling bond on Si, backed by three N, with GaN"], "about": "Plane-wave PAW DFT, with waves that fade out about a cutoff of 510 eV and end at 561, the one k-point (¼, ¼, ¼) and 0.01 eV of Gaussian smearing. The meta-GGA r²SCAN and the screened hybrid HSE06 each relaxed all the atoms, at a fixed lattice. The learned potential PET-MAD proposed the forms. Each defect is in its lowest held charge, and a group such as OH is whole unless a note says otherwise. A layer's band edges are calculated apart, in the same functional on a k-mesh, and lined up by the potential at its inner atoms. They are the bulk material's, and lack a thin layer's confinement, though a monolayer's are those of the lone sheet. A crystal's have r²SCAN's shift from spin–orbit coupling, which nothing else has, and a glass's lie in the tails of its bands. Against 10 measured activation energies of H₂'s reaction with dangling bonds and of the H's loss, with zero-point terms, HSE06 was 0.35 eV off on average (16% of their size). That missed our marks, but beat predicting no change between like cases. The others' mean misses were: HISS 0.36 eV (17%), r²SCAN 0.39 eV (18%). At the Si and Ge of a channel, its barriers counted from H₂ in the gas were on average 0.33 eV too low (21%), and its energies to free an H atom 0.48 eV too high (18%). Some of the measured barriers count from H₂ dissolved in the oxide, which could move that first error by 0.1 eV (6%) either way. Those are all in Si, SiGe, SiC or SiO₂, and no other material's, passivant's or step's energy was checked. r²SCAN's anharmonic X–H stretches were on average 2.6% from 12 measured ones, some of them on free surfaces. That failed our check, as it did no better between like cases than predicting no change. Against 10 measured levels of dangling bonds at Si and SiC under SiO₂, HSE06 was 0.58 eV off on average (28% of the gap). That failed our check, as it did no better between like cases than predicting no change. On Si its +1/0 levels were on average 0.31 eV too low (28%), and its 0/−1 levels 0.13 eV too high (12%). On SiC those of a C adatom over a second-layer C, which may not be the measured centre, were 2.01 eV too high (62%). On the hollow site, which was tried afterwards, its +1/0 level was 0.43 eV too low (13%), and its 0/−1 level 0.92 eV too high (28%). Against 46 measured levels of main-group defects in bulk crystals, placed in the middle of such stacks' channels, HSE06 gave a value for 43, and was 0.13 eV off on average (7% of the gap). That missed our marks, but beat predicting no change between like cases. Against 24 measured levels of transition metals placed likewise, HSE06 was 0.18 eV off on average (13% of the gap). That passed our check. Against 9 measured levels in insulators, which are less surely assigned, HSE06 gave a value for 7, and was 0.54 eV off on average (8% of the insulator's calculated gap), mostly too low. That missed our marks, but beat predicting no change between like cases. Against 36 measured valence offsets at insulators, HSE06 was 0.73 eV off on average (36% of their size), mostly too low. That missed our marks, but beat predicting no change between like cases. HSE06's isotropic hyperfine couplings were a median of 22% from 9 measured ones. That missed our marks, but beat predicting no change between like cases. For Si₃N₄ on the polar faces of GaN, the HSE06 barrier for holes from amorphous Si₃N₄ into GaN, at its (0001) face, is 0.10 eV (23%) over the median of 4 laboratories' measurements, which span 1.6 eV. For Si₃N₄ on the polar faces of GaN, the HSE06 barrier for holes from GaN into amorphous Si₃N₄, at its (000-1) face, is 0.51 eV (11% of the latter layer's calculated gap) under the median of 2 laboratories' measurements. At the nitride's K centre (a dangling bond on Si with three N behind it), HSE06 had the neutral's spin on that Si, as measured, at 6 of 6 sites, and the measured negative U at 2 of 6 sites (with no value at 1). The mean of its two levels was 1.22 eV too low (27% of the gap). This is no independent check. "}, {"for": ["25%: a dangling bond on Si, backed by three N, with Al₀.₂₅Ga₀.₇₅N"], "about": "Plane-wave PAW DFT, with waves that fade out about a cutoff of 510 eV and end at 561, the one k-point (¼, ¼, ¼) and 0.01 eV of Gaussian smearing. The meta-GGA r²SCAN and the screened hybrid HSE06 each relaxed all the atoms, at a fixed lattice. The learned potential PET-MAD proposed the forms. Each defect is in its lowest held charge, and a group such as OH is whole unless a note says otherwise. A layer's band edges are calculated apart, in the same functional on a k-mesh, and lined up by the potential at its inner atoms. They are the bulk material's, and lack a thin layer's confinement, though a monolayer's are those of the lone sheet. A crystal's have r²SCAN's shift from spin–orbit coupling, which nothing else has, and a glass's lie in the tails of its bands. Against 10 measured activation energies of H₂'s reaction with dangling bonds and of the H's loss, with zero-point terms, HSE06 was 0.35 eV off on average (16% of their size). That missed our marks, but beat predicting no change between like cases. The others' mean misses were: HISS 0.36 eV (17%), r²SCAN 0.39 eV (18%). At the Si and Ge of a channel, its barriers counted from H₂ in the gas were on average 0.33 eV too low (21%), and its energies to free an H atom 0.48 eV too high (18%). Some of the measured barriers count from H₂ dissolved in the oxide, which could move that first error by 0.1 eV (6%) either way. Those are all in Si, SiGe, SiC or SiO₂, and no other material's, passivant's or step's energy was checked. r²SCAN's anharmonic X–H stretches were on average 2.6% from 12 measured ones, some of them on free surfaces. That failed our check, as it did no better between like cases than predicting no change. Against 10 measured levels of dangling bonds at Si and SiC under SiO₂, HSE06 was 0.58 eV off on average (28% of the gap). That failed our check, as it did no better between like cases than predicting no change. On Si its +1/0 levels were on average 0.31 eV too low (28%), and its 0/−1 levels 0.13 eV too high (12%). On SiC those of a C adatom over a second-layer C, which may not be the measured centre, were 2.01 eV too high (62%). On the hollow site, which was tried afterwards, its +1/0 level was 0.43 eV too low (13%), and its 0/−1 level 0.92 eV too high (28%). Against 46 measured levels of main-group defects in bulk crystals, placed in the middle of such stacks' channels, HSE06 gave a value for 43, and was 0.13 eV off on average (7% of the gap). That missed our marks, but beat predicting no change between like cases. Against 24 measured levels of transition metals placed likewise, HSE06 was 0.18 eV off on average (13% of the gap). That passed our check. Against 9 measured levels in insulators, which are less surely assigned, HSE06 gave a value for 7, and was 0.54 eV off on average (8% of the insulator's calculated gap), mostly too low. That missed our marks, but beat predicting no change between like cases. Against 36 measured valence offsets at insulators, HSE06 was 0.73 eV off on average (36% of their size), mostly too low. That missed our marks, but beat predicting no change between like cases. HSE06's isotropic hyperfine couplings were a median of 22% from 9 measured ones. That missed our marks, but beat predicting no change between like cases. For Si₃N₄ on the polar faces of Al₀.₂₅Ga₀.₇₅N, the HSE06 barrier for holes from Al₀.₂₅Ga₀.₇₅N into amorphous Si₃N₄, at its (0001) face, is 0.83 eV (19% of the latter layer's calculated gap) under one laboratory's measurement. For Si₃N₄ on the polar faces of Al₀.₂₅Ga₀.₇₅N, the HSE06 barrier for electrons from Al₀.₂₅Ga₀.₇₅N into amorphous Si₃N₄, at its (0001) face, is 0.70 eV (94%) over one laboratory's measurement. At the nitride's K centre (a dangling bond on Si with three N behind it), HSE06 had the neutral's spin on that Si, as measured, at 6 of 6 sites, and the measured negative U at 2 of 6 sites (with no value at 1). The mean of its two levels was 1.22 eV too low (27% of the gap). This is no independent check. "}], "members": [{"member": "0%: a dangling bond on Si, backed by three N, with GaN", "note": "At mid-gap HSE06 has the charge +1 when bare, and 0 with the passivant. The stack was built round an H atom at this site, so a larger passivant may have less room than one that was there as the insulator grew.", "HSE06": -3.7, "HISS": -4.17, "r²SCAN": -4.02}, {"member": "25%: a dangling bond on Si, backed by three N, with Al₀.₂₅Ga₀.₇₅N", "note": "At mid-gap HSE06 has the charge +1 when bare, and 0 with the passivant. The stack was built round an H atom at this site, so a larger passivant may have less room than one that was there as the insulator grew.", "HSE06": -3.78, "HISS": -4.22, "r²SCAN": -4.11}], "agreement": {"margin": 0.05, "all methods": {"on_each_member's_sign": {"agree": 2, "disagree": 0}, "on_each_pair's_order": {"agree": 0, "disagree": 0, "too_close_to_tell": 1}}, "HISS against HSE06": {"on_each_member's_sign": {"agree": 2, "disagree": 0}, "on_each_pair's_order": {"agree": 0, "disagree": 0, "too_close_to_tell": 1}, "mean_difference": -0.455, "mean_absolute_difference_as_percent_of_the_mean_size": 12.2, "mean_absolute_difference_in_changes_between_members_as_percent_of_their_mean_size": 37.5}, "r²SCAN against HSE06": {"on_each_member's_sign": {"agree": 2, "disagree": 0}, "on_each_pair's_order": {"agree": 1, "disagree": 0}, "mean_difference": -0.325, "mean_absolute_difference_as_percent_of_the_mean_size": 8.7, "mean_absolute_difference_in_changes_between_members_as_percent_of_their_mean_size": 12.5}}}]}